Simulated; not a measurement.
{"formula": "CdInO(AsO4)", "space_group": "C2/c", "property": "band gap", "method": {"name": "HSE06, without phonons or spin–orbit coupling, but for the values that name the coupling", "program": "dft", "known_error": "In our tests on 31 oxides and halides of Zn, Cd, Ga, In, Ge, Sn or Sb, HSE06's gap was nearly always narrower than the measured one, by 0.55 eV on average."}, "notes": ["Coordinates of k are in the reciprocal axes of the conventional cell."], "values": {"band_gap_eV": 3.17, "gap_type": "indirect, but nearly direct", "valence_top_at": "zone-boundary point k = (0, 1, 0)", "conduction_bottom_at": "Γ", "least_direct_gap_eV": 3.19, "least_direct_gap_at": "Γ", "band_gap_with_spin_orbit_eV": 3.17}, "structure": {"cell": {"a": 7.068, "b": 8.965, "c": 7.358, "beta": 113.15}, "sites": [["Cd", "4e", 0, 0.3279, 0.25], ["In", "4a", 0, 0, 0], ["As", "4e", 0, 0.6674, 0.25], ["O", "4e", 0, 0.0943, 0.25], ["O", "8f", 0.1099, 0.2248, 0.6298], ["O", "8f", 0.1657, 0.4535, 0.914]], "relaxed_in": "r²SCAN", "starting_structure": "a calculated one from the Alexandria database"}, "ground_state": {"method": "r²SCAN", "program": "dft", "energy_above_hull_meV_per_atom": 18, "band_gap_eV": 2.03, "magnetic_order": "none"}, "notes_on_the_results": {"notes": ["Spin–orbit coupling doesn't change the gap in r²SCAN on this structure, and so is taken not to change HSE06's."]}, "run_times": {"this_property": ["HSE06 single point with band energies (16 atoms, 45 k-points, bands at 7 k-points): 31 s on 16 vCPUs (Intel Xeon).", "r²SCAN+SOC single point with band energies (16 atoms, 45 k-points, with a search for the band edges over many further k-points): 17 s on 16 vCPUs (Intel Xeon).", "Together these used 13 vCPU-minutes.", "Of these, the runs added for a study of the band edges with spin–orbit coupling (methods run: r²SCAN+SOC) used 4.5 vCPU-minutes.", "A calculation may also rest on runs that weren't added for it."]}}